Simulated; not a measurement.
{"formula": "Ce2HoYN4", "space_group": "P2/m", "property": "relaxed structure and formation energy", "method": {"name": "r²SCAN", "program": "our DFT code", "known_error": "On compounds of trivalent lanthanides with 4f in the core in our tests, it missed measured volumes by 1.5% and five formation enthalpies by 0.1 eV per atom on average. Its competing phases and elements may have used any of our builds. Put on one zero, their energies agreed within 0.13 meV per atom in nine of ten, but about one magnetic run in fifty ended in another state."}, "notes": ["A learned potential took the relaxation's first steps, and DFT finished it. No distortion of lower symmetry was looked for, except any that an order of spins or orbitals brings, so the crystal may be unstable against one.", "The hull is built from a list of measured and predicted phases of these elements, in the same method. Most of those were relaxed by a learned potential and then loosely by DFT, which in a few left the potential's cell as it was.", "The states at the Fermi level are averaged over about 0.1 eV.", "A label such as Ce1 counts that element's sites, in the structure's order.", "Our list of phases has no other structure of this formula, so none was compared.", "Ho is calculated as trivalent, with its 4f electrons held in the core, so their moment and levels are left out. Its PAW file is pslibrary's, regenerated with an added f projector that was set by agreement with VASP.", "Holding 4f in the core leaves false steps in formation energy from one lanthanide to the next. The energy above the hull mostly cancels these steps. r²SCAN leaves the 4f electron of trivalent Ce at the Fermi level, which can make an insulator a metal. A partly filled 4f shell has several states in r²SCAN, and a calculation can end in one that is up to 0.1 eV per atom above the lowest. A frozen 4f shell overstates the lanthanides' contraction.", "r²SCAN can give a metal moments that are too large, or that the real one lacks, and can choose the wrong order.", "The moment on Ce is the spin alone, without the orbital moment, which opposes the spin and is usually larger."], "caution": "Some of these results are doubtful; see the notes after them.", "values": {"formation_energy_eV_per_atom": -1.832, "energy_above_hull_meV_per_atom": 19, "band_gap_eV": 0.0, "states_at_fermi_level_per_eV_per_atom": 0.5, "unenhanced_sommerfeld_coefficient_mJ_per_K2_per_mol_of_atoms": 1.19, "density_g_per_cm3": 7.95, "volume_Å3_per_atom": 15.4, "magnetic_order_without_the_4f_moments_of_Ho": "antiferromagnetic", "kind_of_order_is_decided_in_this_method": false, "net_moment_without_the_4f_moments_of_Ho_μB_per_formula_unit": 0.0, "dimensions_of_bonding": 3, "is_polar": false, "nearest_neighbours_Å": {"Ho–N": 2.46, "Y–N": 2.47, "Ce–N": 2.5}, "neighbours": {"Ce1": "6 N (2 at 2.50 and 4 at 2.51 Å), 6 Ce at 3.51 Å, 4 Ho at 3.52 Å and 2 Y at 3.53 Å [CeN₆ octahedron]", "Ce2": "6 N at 2.52 Å, 6 Ce at 3.51 Å, 4 Y at 3.52 Å and 2 Ho at 3.53 Å [CeN₆ octahedron]", "Ho": "6 N at 2.46 Å, 2 Ho at 3.51 Å, 4 Y at 3.51 Å and 6 Ce (4 at 3.52 and 2 at 3.53 Å) [HoN₆ octahedron]", "Y": "6 N at 2.47 Å, 2 Y at 3.51 Å, 4 Ho at 3.51 Å and 6 Ce (4 at 3.52 and 2 at 3.53 Å) [YN₆ octahedron]", "N1": "2 Ho at 2.46 Å, 1 Y at 2.47 Å and 3 Ce (1 at 2.50 and 2 at 2.52 Å)", "N2": "1 Ho at 2.46 Å, 2 Y at 2.47 Å and 3 Ce (2 at 2.51 and 1 at 2.52 Å)"}, "lowest_mixture_of_other_formulas": [{"formula": "CeN", "space_group": "Fm-3m", "share_of_atoms": 0.5, "formation_energy_eV_per_atom": -1.7, "structure_is_from": "the Materials Project"}, {"formula": "HoN", "space_group": "Fm-3m", "share_of_atoms": 0.25, "formation_energy_eV_per_atom": -2.043, "structure_is_from": "the Materials Project"}, {"formula": "YN", "space_group": "Fm-3m", "share_of_atoms": 0.25, "formation_energy_eV_per_atom": -1.959, "structure_is_from": "the Materials Project"}], "energy_above_that_mixture_meV_per_atom": 19}, "structure": {"cell": {"a": 6.085, "b": 3.513, "c": 6.111, "beta": 109.37}, "sites": [["Ce", "1a", 0, 0, 0], ["Ce", "1e", 0.5, 0.5, 0], ["Ho", "1f", 0, 0.5, 0.5], ["Y", "1g", 0.5, 0, 0.5], ["N", "2m", 0.2463, 0, 0.743], ["N", "2n", 0.2506, 0.5, 0.2561]], "relaxed_in": "r²SCAN", "before_relaxation": {"source": "a calculated one from the Alexandria database", "space_group": "P2/m", "cell": {"a": 6.089, "b": 3.516, "c": 6.095, "beta": 109.45}, "sites": [["Ce", "1a", 0, 0, 0], ["Ce", "1e", 0.5, 0.5, 0], ["Ho", "1f", 0, 0.5, 0.5], ["Y", "1g", 0.5, 0, 0.5], ["N", "2m", 0.2477, 0, 0.7473], ["N", "2n", 0.2491, 0.5, 0.2517]]}}, "notes_on_the_results": {"notes": ["Through its 6 N, Ce1 shares edges with 6 Ce, 4 Ho and 2 Y, and corners with 6 Y. Through its 6 N, Ce2 shares edges with 6 Ce, 2 Ho and 4 Y, and corners with 6 Ho. Through its 6 N, Ho shares edges with 6 Ce, 2 Ho and 4 Y, and corners with 6 Ce. Through its 6 N, Y shares edges with 6 Ce, 4 Ho and 2 Y, and corners with 6 Ce.", "The formation energy is relative to fcc Ce, hcp Ho (taken without spin, though weak 5d moments would lower that metal by about 20 meV per atom in r²SCAN with 4f frozen), hcp Y (ferromagnetic in r²SCAN, unlike the real metal; the moments lower that metal by about 40 meV per Y atom) and N₂ molecules.", "The magnetic order is undecided, since the lowest states are too close to rank with confidence."]}, "run_times": {"relaxation_and_ground_state": ["The learned potential PET-OMat, first guess at the structure, which DFT may not use (8 atoms): 9 s on 4 vCPUs (AMD EPYC).", "Our DFT code, r²SCAN single point, 9 runs (8 atoms): from 7 s (250 k-points, light settings) to 33 s (250 k-points, spin-polarised, light settings) on 4 vCPUs, summing to 3.6 min.", "Our DFT code, r²SCAN single point, 13 runs (spin-polarised): from 6 s (16 atoms, 144 k-points, light settings) to 50 s (16 atoms, 120 k-points, light settings) on 16 vCPUs, summing to 4.0 min.", "Our DFT code, r²SCAN relaxation (8 atoms, 324 k-points, spin-polarised, 6 steps): 9 s on 16 vCPUs (AMD EPYC).", "Our DFT code, r²SCAN single point with band energies (16 atoms, 336 k-points, bands at 270 k-points, spin-polarised): 58 s on 16 vCPUs (Intel Xeon).", "Together these used 97 vCPU-minutes."]}}